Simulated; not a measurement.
{"material": "amorphous Al₆₈Si₃₂ oxide", "family": "silicate glasses and oxynitrides", "design": {"base": "Al", "second": "Si", "second_percent": 32, "third": null, "third_percent": 0, "fourth": null, "fourth_percent": 0, "nitrogen": 0}, "nominal_atomic_percent": {"Al": 25.56, "O": 62.41, "Si": 12.03}, "method": "One cell of this glass, which learned potentials quenched from the melt and DFT then relaxed. One cell's values scatter about the glass's. Springs kept the hot anions from pairing. So fast a quench leaves more disorder than a real glass has, and the composition may really crystallise or unmix. VASP then calculated the cells in r²SCAN+rVV10 at one k-point, without spin. A cell counts as relaxed if no force is over 0.15 eV/Å. A learned potential proposes how the ions follow a strain or a field, and directions in which it slides are pinned. That can leave one cell's modulus a fifth too high. The moduli are Voigt's averages, an upper bound. Neighbours are counted within 1.32 times the cation's usual distance to its three nearest anions, and their means are over the cations. The mean bond length averages each kind of bond's median. The formation energy is from the elements' crystals and molecules, whose runs had their own cutoff and k-meshes, with no correction. The electrons' responses are plain r²SCAN's. The spectrum is of independent electrons on a finer mesh, with the empty bands raised by HSE06's shift. Tauc's line is fitted where α is 30,000 to 200,000 per cm, and no gap is given where it ends well below the cells' lowest transitions. The index is at 633 nm, from ε∞ in a finite field, with that spectrum's dispersion.", "check_against_measurements": {"summary": "Against measurements on dense films and bulk glasses of oxides and oxynitrides, this method's mean error, and its root-mean-square error in a change, were: density 1% low and 5% (45 cases); Young's modulus 18% low and 21% (29 cases); index 1% high and 3% (34 cases); dielectric constant κ 3% low and 37% (76 cases); Tauc gap 13% low and 23% (31 cases, and 1 with no value). Over amorphous materials of all sorts, they were 1% high and 2% for 50 bond lengths, and 1% high and 13% for 53 coordination numbers. No formation energy or thermal conductivity was compared.", "properties": {"density": {"bar": "met", "least_change_taken_as_resolved": "12%"}, "Young's modulus": {"bar": "missed, with an error in a change of 21% (23% among films), against a bar of 11% and 64% for predicting no change", "least_change_taken_as_resolved": "26%"}, "refractive index": {"bar": "missed, with an error in a change of 4.1% among films, against a bar of 3.5% and 19% for predicting no change", "least_change_taken_as_resolved": "7%"}, "dielectric constant κ": {"bar": "missed, with an error in a change of 37% (45% among films), against a bar of 15% and 90% for predicting no change", "least_change_taken_as_resolved": "57%"}, "Tauc gap": {"bar": "missed, with an error in a change of 23%, against a bar of 9% and 39% for predicting no change", "least_change_taken_as_resolved": "26%"}, "mean bond length": {"bar": "missed, with an error in a change of 2.7% among films, against a bar of 2% and 22% for predicting no change", "least_change_taken_as_resolved": "4%"}, "mean coordination number": {"bar": "missed, with an error in a change of 13% (15% among films), against a bar of 10% and 69% for predicting no change", "least_change_taken_as_resolved": "17%"}}}, "atoms_in_the_cell": {"Al": 26, "O": 63, "Si": 12}, "density_g_per_cm3": 2.664, "youngs_modulus_gpa": 111.335, "mean_coordination": 4.289, "mean_bond_length_angstrom": 1.741, "formation_energy_ev_per_atom": -3.087, "bulk_modulus_gpa": 87.372, "shear_modulus_gpa": 43.233, "failures": [], "structure_from_the_learned_potential": {"cubic_cell_side_angstrom": 10.866, "positions_angstrom": {"Al": [[7.867, 9.503, 8.514], [0.934, 7.867, 5.541], [1.373, 3.593, 2.764], [0.475, 10.715, 4.239], [7.779, 6.433, 9.626], [3.816, 4.56, 7.279], [9.961, 4.424, 4.911], [9.646, 9.98, 0.117], [1.062, 1.305, 0.464], [6.624, 3.374, 8.79], [10.713, 6.981, 10.708], [1.503, 4.604, 0.306], [0.788, 3.073, 8.645], [9.348, 4.124, 9.992], [6.894, 10.238, 1.626], [0.346, 8.77, 8.39], [0.081, 6.313, 2.827], [9.969, 10.333, 6.431], [10.071, 0.867, 8.754], [8.359, 6.718, 4.225], [8.625, 1.487, 4.415], [2.666, 7.723, 10.415], [3.904, 8.659, 4.568], [7.435, 5.177, 6.668], [9.075, 2.653, 7.03], [1.444, 2.707, 5.56]], "O": [[6.017, 10.65, 3.033], [9.158, 0.89, 7.175], [9.517, 2.759, 8.758], [5.304, 10.246, 9.805], [5.919, 8.96, 1.001], [0.922, 6.97, 4.131], [4.687, 1.749, 4.439], [7.45, 3.52, 7.222], [4.971, 10.082, 5.327], [4.376, 7.688, 10.098], [3.923, 1.74, 9.873], [9.072, 2.969, 5.283], [7.069, 1.059, 5.041], [9.076, 1.963, 2.833], [8.856, 10.597, 9.535], [10.641, 8.673, 10.133], [4.594, 8.592, 7.461], [0.443, 9.502, 5.559], [0.164, 7.314, 7.152], [10.206, 0.678, 0.76], [0.664, 3.841, 4.383], [7.572, 6.694, 0.491], [9.525, 5.535, 3.609], [1.091, 2.866, 1.211], [7.907, 6.588, 7.72], [0.755, 1.511, 9.563], [4.57, 0.45, 7.635], [6.816, 9.988, 7.258], [7.609, 0.814, 0.983], [2.681, 8.184, 5.939], [1.409, 1.203, 4.767], [8.495, 9.223, 1.189], [9.65, 0.126, 4.762], [7.709, 7.619, 2.963], [2.963, 3.191, 3.176], [3.184, 3.499, 5.806], [9.055, 7.739, 5.411], [4.805, 7.158, 4.582], [1.068, 5.172, 1.97], [7.093, 5.765, 4.974], [1.49, 6.393, 10.553], [3.175, 4.157, 10.85], [9.241, 8.756, 7.64], [3.181, 9.456, 3.249], [2.202, 8.54, 0.969], [3.182, 6.172, 7.567], [0.331, 4.193, 9.914], [10.002, 7.14, 1.501], [2.256, 0.246, 1.121], [9.005, 3.123, 0.508], [2.55, 3.526, 8.373], [0.216, 10.436, 7.929], [9.366, 5.382, 6.33], [6.968, 8.261, 9.472], [4.895, 3.935, 8.706], [5.393, 5.235, 6.528], [0.36, 2.945, 6.931], [7.538, 4.627, 9.597], [6.423, 1.707, 9.158], [9.55, 6.066, 9.79], [4.991, 4.47, 4.095], [2.156, 8.339, 8.66], [0.675, 9.889, 2.737]], "Si": [[3.634, 3.31, 9.604], [3.197, 7.757, 7.472], [5.583, 8.717, 10.341], [8.335, 7.602, 1.518], [5.262, 10.0, 6.984], [2.136, 9.762, 2.019], [5.435, 5.751, 4.957], [4.007, 3.199, 4.339], [9.326, 7.129, 6.884], [5.729, 0.52, 4.391], [8.896, 1.739, 1.27], [5.081, 0.837, 9.158]]}}, "structure_relaxed_by_dft": {"cubic_cell_side_angstrom": 10.845, "positions_angstrom": {"Al": [[7.86, 9.48, 8.503], [0.943, 7.849, 5.532], [1.364, 3.583, 2.751], [0.47, 10.691, 4.22], [7.753, 6.418, 9.614], [3.806, 4.545, 7.264], [9.94, 4.414, 4.909], [9.637, 9.964, 0.122], [1.067, 1.304, 0.449], [6.613, 3.357, 8.776], [10.694, 6.973, 10.692], [1.501, 4.598, 0.3], [0.784, 3.075, 8.619], [9.328, 4.129, 9.968], [6.888, 10.23, 1.618], [0.344, 8.753, 8.379], [0.074, 6.302, 2.821], [9.956, 10.312, 6.414], [10.052, 0.869, 8.732], [8.34, 6.724, 4.226], [8.599, 1.481, 4.405], [2.666, 7.698, 10.39], [3.893, 8.643, 4.563], [7.401, 5.171, 6.663], [9.044, 2.645, 7.014], [1.439, 2.703, 5.549]], "O": [[6.006, 10.643, 3.019], [9.133, 0.884, 7.156], [9.494, 2.75, 8.742], [5.276, 10.211, 9.781], [5.914, 8.944, 1.009], [0.925, 6.945, 4.126], [4.656, 1.733, 4.44], [7.428, 3.509, 7.206], [4.962, 10.05, 5.312], [4.376, 7.649, 10.083], [3.905, 1.727, 9.86], [9.041, 2.966, 5.269], [7.046, 1.06, 5.044], [9.075, 1.958, 2.83], [8.841, 10.575, 9.521], [10.628, 8.666, 10.127], [4.594, 8.568, 7.456], [0.452, 9.483, 5.541], [0.18, 7.297, 7.138], [10.192, 0.69, 0.749], [0.655, 3.829, 4.368], [7.55, 6.669, 0.501], [9.499, 5.531, 3.61], [1.103, 2.861, 1.194], [7.883, 6.57, 7.713], [0.759, 1.513, 9.534], [4.566, 0.452, 7.608], [6.815, 9.948, 7.237], [7.594, 0.828, 0.971], [2.684, 8.169, 5.928], [1.401, 1.207, 4.736], [8.477, 9.214, 1.188], [9.626, 0.121, 4.749], [7.689, 7.626, 2.97], [2.962, 3.208, 3.154], [3.17, 3.5, 5.79], [9.032, 7.739, 5.417], [4.798, 7.146, 4.565], [1.047, 5.16, 1.958], [7.086, 5.758, 4.97], [1.487, 6.379, 10.528], [3.172, 4.158, 10.823], [9.239, 8.716, 7.659], [3.163, 9.442, 3.252], [2.205, 8.514, 0.967], [3.174, 6.153, 7.558], [0.327, 4.193, 9.885], [9.977, 7.133, 1.503], [2.254, 0.242, 1.107], [9.0, 3.146, 0.52], [2.543, 3.514, 8.35], [0.217, 10.418, 7.911], [9.356, 5.374, 6.326], [6.962, 8.24, 9.462], [4.888, 3.912, 8.678], [5.384, 5.224, 6.52], [0.345, 2.952, 6.91], [7.521, 4.613, 9.58], [6.412, 1.693, 9.151], [9.528, 6.068, 9.768], [5.006, 4.445, 4.089], [2.156, 8.325, 8.65], [0.656, 9.864, 2.714]], "Si": [[3.627, 3.299, 9.585], [3.195, 7.738, 7.461], [5.574, 8.69, 10.33], [8.308, 7.592, 1.52], [5.258, 9.972, 6.968], [2.13, 9.739, 2.011], [5.43, 5.74, 4.945], [3.998, 3.192, 4.326], [9.315, 7.105, 6.884], [5.71, 0.515, 4.386], [8.885, 1.75, 1.263], [5.064, 0.827, 9.14]]}}, "run_times": ["melt and quench on the learned potential PET-MAD-S 1.6, 3 runs (101 atoms): 3,037 to 3,543 s each on 4 vCPUs (Intel Xeon).", "r²SCAN+rVV10 relaxation in VASP, 6 runs (96 to 101 atoms): 152 to 257 s each on 16 vCPUs (AMD EPYC, Intel Xeon).", "r²SCAN response to a field in VASP, 4 runs (96 to 101 atoms): 457 to 844 s each on 16 vCPUs (AMD EPYC, Intel Xeon).", "r²SCAN+rVV10 force constants in VASP, 4 runs (96 to 101 atoms): 263 to 536 s each on 16 vCPUs (AMD EPYC).", "r²SCAN+rVV10 elastic constants in VASP, 6 runs (96 to 101 atoms): 475 to 1,130 s each on 16 vCPUs (AMD EPYC).", "HSE06 levels in VASP, 4 runs (96 to 101 atoms): 110 to 150 s each on 16 vCPUs (AMD EPYC).", "r²SCAN optical spectrum in VASP, 4 runs (96 to 101 atoms): 323 to 640 s each on 16 vCPUs (AMD EPYC, Intel Xeon).", "r²SCAN response to a field in VASP (again, by damped steps, as the Born charges had missed their sum rule) (101 atoms): 939 s on 16 vCPUs (Intel Xeon).", "melt and quench on the learned potential PET-MAD-S 1.6 (with VASP's single points, to correct its pressure), 3 runs (96 to 101 atoms): 6,021 to 6,425 s each on 4 vCPUs (AMD EPYC)."]}